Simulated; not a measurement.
{"formula": "GaNb4Se4S4", "space_group": "F-43m", "property": "a calculation that gave no result", "of": {"calculation": "magnetocrystalline anisotropy", "settings": {"functional": "r2SCAN", "self-consistent": false}}, "method": {"name": "magnetocrystalline anisotropy, for the crystal as relaxed in r²SCAN", "program": "dft"}, "caution": "The crystal's structure or ground state is in some doubt; see the notes after the results.", "structure": {"cell": {"a": 10.371}, "sites": [["Ga", "4a", 0, 0, 0], ["Nb", "16e", 0.3985, 0.3985, 0.3985], ["Se", "16e", 0.1339, 0.1339, 0.1339], ["S", "16e", 0.6282, 0.6282, 0.6282]], "relaxed_in": "r²SCAN", "starting_structure": "a calculated one from the Open Quantum Materials Database"}, "ground_state": {"method": "r²SCAN", "program": "dft", "energy_above_hull_meV_per_atom": 18, "magnetic_order": "ferromagnetic", "kind_of_order_is_decided_in_this_method": false}, "notes_on_the_results": {"notes": ["No orbital moments are given, since the spins' response to spin–orbit coupling could not be solved. By its cubic symmetry the crystal has no anisotropy of second order.", "The remaining notes are on the crystal's structure and ground state.", "The magnetic order is undecided, since the lowest states are too close to rank with confidence. DFT often gives a metal weak moments that the real one lacks, so this one's may not be real.", "The ground state's Fermi level lies about 0.3 eV above a gap of about 0.3 eV, with 1 electron between them for every 13 atoms."]}, "run_times": {"this_calculation": ["r²SCAN single point with force-theorem magnetic anisotropy, stopped by an error (13 atoms, 5×5×5 k-mesh, spin-polarised): 33 s on 16 vCPUs (AMD EPYC)."]}}